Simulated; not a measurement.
{"formula": "MnCrS4", "space_group": "P2/m", "property": "magnetic ground state among collinear orders", "method": {"name": "r²SCAN+rVV10", "program": "dft", "known_error": "On metals of V to Ni other than oxides and halides in our tests, it told rightly whether a magnet has a net moment or is an antiferromagnet in 82 of 96, made strong magnets' net moments 14% too large on average, and gave moments to 13 of 22 that have no magnetic order. Its competing phases and elements may have used any of our builds. Put on one zero, their energies agreed within 0.13 meV per atom in nine of ten, but about one magnetic run in fifty ended in another state."}, "notes": ["The moments are spins alone, and a site's is that within a sphere whose radius is about 0.4 of its atom's shortest bond.", "A label such as S1 counts that element's sites, in the structure's order.", "The polarisation is averaged over about 0.1 eV.", "Moments that are too large can reverse the polarisation's sign, as they do in iron.", "In our tests, without rVV10, r²SCAN made most magnetic metals' net moments too large, a few by over half. A weak moment can be several times too large, and even a large one may not be real.", "Without a U, r²SCAN+rVV10 can turn an insulating sulfide or selenide with moments into a metal, as r²SCAN did GaV₄S₈ in our tests, though most such metals had no gap in HSE06 either."], "caution": "Some of these results are doubtful; see the notes after them.", "structure": {"cell": {"a": 5.788, "b": 3.341, "c": 5.942, "beta": 108.53}, "sites": [["Mn", "1a", 0, 0, 0], ["Cr", "1e", 0.5, 0.5, 0], ["S", "2m", 0.2527, 0, 0.7619], ["S", "2n", 0.2402, 0.5, 0.2363]], "relaxed_in": "r²SCAN+rVV10", "starting_structure": "a calculated one from the Alexandria database"}, "values": {"magnetic_order": "ferromagnetic", "kind_of_order_is_decided_in_this_method": true, "net_moment_μB_per_formula_unit": 5.08, "magnetisation_T": 0.54, "site_moments_μB": {"Mn": 3.04, "Cr": 2.49, "S1": -0.19, "S2": -0.18}, "spin_polarisation_at_fermi_level_percent": 63, "list_of_orders": [{"order": "parallel spins", "energy_meV_per_magnetic_atom": 0}, {"order": "spins opposed in none of the Mn–Mn pairs at 3.34 Å, none of the Cr–Cr pairs at 3.34 Å, none of the Cr–Mn pairs at 3.34 Å and half of the Mn–Mn pairs at 5.93 Å", "energy_meV_per_magnetic_atom": 9.4}, {"order": "spins opposed in none of the Mn–Mn pairs at 3.34 Å, none of the Cr–Cr pairs at 3.34 Å, none of the Cr–Mn pairs at 3.34 Å and all of the Mn–Mn pairs at 5.93 Å", "energy_meV_per_magnetic_atom": 16.4}, {"order": "spins opposed in all of the Mn–Mn pairs at 3.34 Å, all of the Cr–Cr pairs at 3.34 Å, half of the Cr–Mn pairs at 3.34 Å and none of the Mn–Mn pairs at 5.93 Å", "energy_meV_per_magnetic_atom": 65}, {"order": "Cr opposed to Mn (spins opposed in none of the Mn–Mn pairs at 3.34 Å, none of the Cr–Cr pairs at 3.34 Å, all of the Cr–Mn pairs at 3.34 Å and none of the Mn–Mn pairs at 5.93 Å)", "energy_meV_per_magnetic_atom": 85}]}, "ground_state": {"method": "r²SCAN+rVV10", "program": "dft", "energy_above_hull_meV_per_atom": 71}, "notes_on_the_results": {"notes": ["By their coarse meshes of k-points, the list's energies can be several meV off.", "This is the lowest state found from 18 collinear starts. The list's distances and energies, per Mn or Cr atom, are from rougher runs with fewer k-points, on the structure relaxed from parallel spins. With the two compared states relaxed and with the full k-points, the best other state of short period (spins opposed in none of the Mn–Mn pairs at 3.34 Å, none of Cr–Cr at 3.34 Å, none of Cr–Mn at 3.34 Å and all of Mn–Mn at 5.93 Å) lies 15.7 meV per Mn or Cr atom higher. An order that turns over less often, as with two layers up and two down, or unevenly, as with one spin in four, lies closer to parallel spins, at +8.8 meV per Mn or Cr atom with the full k-points, but isn't counted as the best other state. The list leaves out further states, from +51 up.", "It isn't a half-metal: the minority spin has a gap of 0.59 eV, but the Fermi level lies 0.17 eV below it."]}}